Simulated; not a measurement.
{"film": "amorphous TeO₂", "guest": "Re", "method": "Plane-wave PAW DFT in our DFT code, at Γ, in fixed periodic cells with one added atom of the guest. Many starts were proposed by a learned potential, and r²SCAN found every structure here, with a cutoff of 330 eV, coarse grids and a held total spin. Energies are single points at those structures, with a free spin and the program's search for lower electronic states, in r²SCAN, r²SCAN+rVV10 and PBEsol at 570 eV, and in HSE06 and DD-PBE0 at 510 eV. (The cutoffs are smooth, and the program's warnings quote their upper ends, 10% higher.) Another method may prefer another site, spin or path than r²SCAN's. DD-PBE0 is PBE0 with 1/ε∞ of exact exchange, here 0.22. A full shell with a wide gap was tested for a magnetic state only in r²SCAN. There is no spin–orbit coupling, and no thermal or zero-point term. A cell's highest filled and lowest empty Kohn–Sham levels are given where they lie at the guest, shifted for its images, which can put them outside the gap.", "cells": "The film is modelled by 6 periodic cells, with no surface, which were chosen from 8 for a low energy and a wide gap. First the learned potential PET-MAD-S 1.6 quenched them from the melt at a median rate of about 50 K/ps, with springs to keep hot anions from pairing. r²SCAN, in an earlier build of our DFT code, then aged each by keeping whichever of over 100 local disturbances lowered it, and r²SCAN+rVV10 relaxed it to zero stress. This record uses 2 of them.", "check_against_measurements": "We found no measured energy of solution or charge level to check these against. Ten ions' bonds in silica, two silicate glasses and As₂Se₃ were a mean of 3.7% from those in X-ray absorption, and mostly too long, which missed our mark of 3%. The measured ions have compensating charges nearby, which these lack, and six are in a glass of another composition.", "known_errors": "Cells scatter by a median 0.14 eV, and in 10 trials another seed's first search moved the stablest energy by a mean of 0.15 eV (each about 6% of a typical one), and at worst by 0.65 eV. In cells four times as large, 9 energies at charge +1 moved by a mean of 0.02 eV (about 1%), 16 at +2 by 0.10 eV (2%), and 10 at higher charges by 0.25 eV (5%), and at worst by 0.53 eV. About a tenth of charged sites have a potential that is centred away from the guest, and can be further off. VASP's r²SCAN, at the same structures, differed from 21 energies of solution by a mean of 0.04 eV (1.5%). A search twice as hard found a site over 0.1 eV lower for 16 of 81 charges, and ended that much higher for 3. Real films have rarer and deeper sites, and other defects, than a few small cells do, and their density may differ.", "film_alone": {"atoms_in_a_cell": {"O": 68, "Te": 34}, "density_g_per_cm3": 5.61, "r²SCAN_permittivity_at_Γ_as_a_median_of_three_cells": {"static": 24.56, "optical": 4.49}, "gap_at_Γ_eV": {"r²SCAN": 3.12, "r²SCAN+rVV10": 3.09, "PBEsol": 2.74, "HSE06": 3.91, "DD-PBE0": 4.42}}, "definitions": "An energy of solution is that of moving one atom from its own crystal (hcp Re, relaxed in each semilocal method on a dense mesh), or from the vacuum, to the lowest site found in a cell. Any electrons go to or from the middle of that method's gap. A real contact sets another Fermi level, and each eV higher adds the charge × 1 eV, so a negative energy needn't mean that the metal dissolves. A charge is the whole cell's, and needn't be the guest's oxidation state. Its images are corrected by Kumagai and Oba's scheme. Charges from 0 to +6 were tried. A learned potential relaxed over 100 starts in a cell, in its voids and its bonds, and at each charge r²SCAN relaxed the lowest few and some others. In cell 1 r²SCAN also started from low sites found there for Al and Ru. In cell 2 r²SCAN also started from low sites found there for Nb, Ta and Ga. The guest replaces no atom, so a slow reaction with the film could end lower. A charge has values only if r²SCAN leaves no loose electron, hole or spin in the film in at least half of the cells, though the film's own bonds may take up or give a pair of electrons. A level under 0 or over the gap lies in a band. Two of the film's atoms count as bonded up to 0.33 Å over their covalent radii's sum, unless both are Si, Ge, B or P and they share two or more N, O or C neighbours. A bond is listed as broken or made only if their distance also changes by over 0.5 Å, and a metal's contacts with metals, Si or Ge aren't listed.", "stablest_charge_at_mid-gap": {"r²SCAN": "+3", "r²SCAN+rVV10": "+3", "PBEsol": "+3", "HSE06": "+5", "DD-PBE0": "+3"}, "its_mean_energy_of_solution_eV": {"from_its_crystal": {"r²SCAN": 0.1, "r²SCAN+rVV10": -0.03, "PBEsol": -0.18}, "from_the_free_atom": {"r²SCAN": -7.41, "r²SCAN+rVV10": -7.99, "PBEsol": -8.96, "HSE06": -6.8, "DD-PBE0": -6.82}}, "references'_moments_μB": {"the_free_atom": 5.0}, "mean_charge_levels_over_the_valence_edge_eV": {"r²SCAN": {"+6/+5": 1.19, "+5/+4": 1.34, "+4/+3": 1.36}, "r²SCAN+rVV10": {"+6/+5": 1.17, "+5/+4": 1.32, "+4/+3": 1.34, "+3/0": 1.66}, "PBEsol": {"+6/+3": 1.08, "+3/0": 1.5}, "HSE06": {"+6/+5": 1.6, "+5/+3": 1.99, "+3/+1": 2.21}, "DD-PBE0": {"+6/+5": 1.85, "+5/+3": 2.2, "+3/+1": 2.46, "+1/0": 2.52}}, "methods_agree_on": {"the_stablest_charge": false, "the_sign_from_its_crystal": false, "the_sign_from_the_free_atom": true}, "by_charge": {"0": {"mean_from_its_crystal_eV": {"r²SCAN+rVV10": 0.31, "PBEsol": 0.22}, "mean_from_the_free_atom_eV": {"r²SCAN+rVV10": -7.65, "PBEsol": -8.56, "HSE06": -5.87, "DD-PBE0": -6.0}, "r²SCAN_lowest_sites": {"cell 1": {"film's_bonds_changed": {"broken": {"Te–O": 30}, "made": {"Te–O": 29, "Te–Te": 3}}, "neighbours_Å": "O 1.71, O 1.76, O 1.81, O 1.93, O 2.06, O 2.09", "guest's_Bader_charge_e": 3.06, "cell's_moment_μB": 1.0, "guest's_Hirshfeld_moment_μB": 0.03, "atoms_within_3.6_Å_of_the_guest_xyz": "O 1.40 -0.98 -0.04; O 0.78 1.56 0.22; O -0.39 -0.21 1.76; O -0.18 0.21 -1.91; O -1.15 -1.65 -0.43; O -1.88 0.93 -0.04; O 2.10 -1.22 -2.58; Te -0.84 -3.46 -0.13; O 0.33 -3.32 1.30"}, "cell 2": {"film's_bonds_changed": {"broken": {"Te–O": 11}, "made": {"Te–O": 5, "Te–Te": 2}}, "neighbours_Å": "O 1.71, O 1.81, O 1.90, O 1.91, O 1.97", "guest's_Bader_charge_e": 2.73, "cell's_moment_μB": 1.0, "guest's_Hirshfeld_moment_μB": 0.62, "highest_filled_level": {"over_the_film's_valence_edge_eV": 1.16, "share_on_the_guest": 0.41}, "lowest_empty_level": {"over_the_film's_valence_edge_eV": 2.35, "share_on_the_guest": 0.44}, "atoms_within_3.6_Å_of_the_guest_xyz": "O -0.83 0.78 -1.27; O 1.76 0.02 -0.43; O -0.17 -1.88 -0.19; O 0.59 1.22 1.34; O -1.25 -0.48 1.44; Te -1.38 -2.43 1.46; Te 2.54 1.56 1.14; O 0.43 -1.62 -2.97"}}}, "+1": {"mean_from_its_crystal_eV": {"r²SCAN": 0.32, "r²SCAN+rVV10": 0.2, "PBEsol": 0.17}, "mean_from_the_free_atom_eV": {"r²SCAN": -7.18, "r²SCAN+rVV10": -7.76, "PBEsol": -8.61, "HSE06": -6.2, "DD-PBE0": -6.32}, "r²SCAN_lowest_sites": {"cell 1": {"from_its_crystal_eV": 0.41, "charge_correction_in_that_eV": 0.06, "film's_bonds_changed": {"broken": {"Te–O": 26}, "made": {"Te–O": 25}}, "neighbours_Å": "O 1.95, O 1.97, O 2.00, O 2.07, O 2.11, O 2.21, Te 2.59", "guest's_Bader_charge_e": 2.16, "cell's_moment_μB": 2.0, "guest's_Hirshfeld_moment_μB": 1.5, "highest_filled_level": {"over_the_film's_valence_edge_eV": 1.11, "share_on_the_guest": 0.39}, "lowest_empty_level": {"over_the_film's_valence_edge_eV": 2.43, "share_on_the_guest": 0.56}, "atoms_within_3.6_Å_of_the_guest_xyz": "O 0.91 0.02 1.73; O -1.12 1.58 0.37; O 1.46 1.24 -0.57; O 1.53 -1.34 -0.39; O -1.58 -0.68 1.23; O -0.78 0.08 -2.07; Te -1.24 -1.81 -1.38; Te -2.59 0.92 1.58; O -0.31 -3.22 -0.18; Te 3.20 0.55 -0.24; Te 0.20 -0.41 3.46"}, "cell 2": {"from_its_crystal_eV": 0.23, "charge_correction_in_that_eV": 0.02, "film's_bonds_changed": {"broken": {"Te–O": 13}, "made": {"Te–O": 7, "Te–Te": 2}}, "neighbours_Å": "O 1.71, O 1.73, O 1.81, O 1.86, O 2.04", "guest's_Bader_charge_e": 2.95, "cell's_moment_μB": 0, "lowest_empty_level": {"over_the_film's_valence_edge_eV": 2.02, "share_on_the_guest": 0.41}, "atoms_within_3.6_Å_of_the_guest_xyz": "O -1.00 0.79 -1.14; O 1.57 -0.03 -0.72; O 0.50 1.16 1.29; O -0.27 -1.84 -0.17; O -1.35 -0.45 1.46; Te -1.51 -2.37 1.53; Te 2.64 1.70 1.31; O 0.27 -1.68 -2.97; O 2.96 0.01 1.98"}}}, "+3": {"mean_from_its_crystal_eV": {"r²SCAN": 0.1, "r²SCAN+rVV10": -0.03, "PBEsol": -0.18}, "mean_from_the_free_atom_eV": {"r²SCAN": -7.41, "r²SCAN+rVV10": -7.99, "PBEsol": -8.96, "HSE06": -6.72, "DD-PBE0": -6.82}, "r²SCAN_lowest_sites": {"cell 1": {"from_its_crystal_eV": -0.12, "charge_correction_in_that_eV": 0.24, "film's_bonds_changed": {"broken": {"Te–O": 26}, "made": {"Te–O": 25}}, "neighbours_Å": "O 1.96, O 1.98, O 2.00, O 2.05, O 2.12, O 2.21, Te 2.60", "guest's_Bader_charge_e": 2.17, "cell's_moment_μB": 2.0, "guest's_Hirshfeld_moment_μB": 1.51, "highest_filled_level": {"over_the_film's_valence_edge_eV": 1.07, "share_on_the_guest": 0.5}, "lowest_empty_level": {"over_the_film's_valence_edge_eV": 2.38, "share_on_the_guest": 0.56}, "atoms_within_3.6_Å_of_the_guest_xyz": "O 0.93 -0.03 1.72; O -1.13 1.58 0.39; O 1.46 1.26 -0.54; O 1.48 -1.34 -0.45; O -1.57 -0.70 1.25; O -0.75 0.09 -2.08; Te -1.29 -1.78 -1.39; Te -2.56 0.91 1.61; O -0.41 -3.19 -0.15; Te 3.20 0.60 -0.17; Te 0.24 -0.44 3.47"}, "cell 2": {"from_its_crystal_eV": 0.31, "charge_correction_in_that_eV": 0.3, "film's_bonds_changed": {"broken": {"Te–O": 18}, "made": {"Te–O": 11, "Te–Te": 2}}, "neighbours_Å": "O 1.71, O 1.73, O 1.83, O 1.84, O 2.06", "guest's_Bader_charge_e": 2.97, "cell's_moment_μB": 0, "lowest_empty_level": {"over_the_film's_valence_edge_eV": 1.75, "share_on_the_guest": 0.42}, "atoms_within_3.6_Å_of_the_guest_xyz": "O -1.04 0.83 -1.07; O 1.54 0.01 -0.79; O 0.59 1.10 1.33; O -0.25 -1.82 -0.16; O -1.35 -0.44 1.49; Te -1.47 -2.35 1.57; Te 2.62 1.70 1.26; O 0.31 -1.71 -2.96; O 3.08 -0.03 1.80"}}}, "+4": {"mean_from_its_crystal_eV": {"r²SCAN": 0.3, "r²SCAN+rVV10": 0.18, "PBEsol": 0.15}, "mean_from_the_free_atom_eV": {"r²SCAN": -7.2, "r²SCAN+rVV10": -7.78, "PBEsol": -8.63, "HSE06": -6.68, "DD-PBE0": -6.73}, "r²SCAN_lowest_sites": {"cell 1": {"from_its_crystal_eV": 0.07, "film's_bonds_changed": {"broken": {"Te–O": 26}, "made": {"Te–O": 24}}, "neighbours_Å": "O 1.89, O 1.90, O 1.94, O 2.01, O 2.12, O 2.17, Te 2.65", "guest's_Bader_charge_e": 2.39, "cell's_moment_μB": 1.0, "guest's_Hirshfeld_moment_μB": 0.76, "highest_filled_level": {"over_the_film's_valence_edge_eV": 0.44, "share_on_the_guest": 0.46}, "lowest_empty_level": {"over_the_film's_valence_edge_eV": 1.7, "share_on_the_guest": 0.5}, "atoms_within_3.6_Å_of_the_guest_xyz": "O 0.85 -0.01 1.69; O -1.11 1.51 0.28; O 1.33 -1.30 -0.55; O 1.44 1.30 -0.55; O -1.60 -0.71 1.20; O -0.62 0.03 -2.08; Te -1.37 -1.73 -1.46; Te -2.64 0.87 1.53; O -0.52 -3.15 -0.21; Te 3.21 0.67 -0.23; Te 0.14 -0.45 3.49"}, "cell 2": {"charge_correction_in_that_eV": 0.79, "film's_bonds_changed": {"broken": {"Te–O": 6}, "made": {"Te–O": 2}}, "neighbours_Å": "O 1.70, O 1.85, O 1.91, O 1.91, O 1.92", "guest's_Bader_charge_e": 2.76, "cell's_moment_μB": 1.0, "guest's_Hirshfeld_moment_μB": 0.65, "lowest_empty_level": {"over_the_film's_valence_edge_eV": 1.54, "share_on_the_guest": 0.49}, "atoms_within_3.6_Å_of_the_guest_xyz": "O -0.57 -0.83 1.37; O 1.70 0.69 0.26; O -1.29 -0.08 -1.40; O -0.69 1.77 0.11; O 0.84 -1.37 -1.04; Te 3.11 -0.72 0.84; Te -1.80 1.70 -2.19; Te -0.11 -2.03 -2.65; O -0.25 1.20 -3.31"}}}, "+5": {"mean_from_its_crystal_eV": {"r²SCAN": 0.52, "r²SCAN+rVV10": 0.41, "PBEsol": 0.42}, "mean_from_the_free_atom_eV": {"r²SCAN": -6.98, "r²SCAN+rVV10": -7.55, "PBEsol": -8.37, "HSE06": -6.8, "DD-PBE0": -6.81}, "r²SCAN_lowest_sites": {"cell 1": {"from_its_crystal_eV": 0.18, "charge_correction_in_that_eV": 0.96, "film's_bonds_changed": {"broken": {"Te–O": 28}, "made": {"Te–O": 30}}, "neighbours_Å": "O 1.82, O 1.82, O 1.85, O 1.98, O 2.03", "guest's_Bader_charge_e": 2.52, "cell's_moment_μB": 2.0, "guest's_Hirshfeld_moment_μB": 1.36, "highest_filled_level": {"over_the_film's_valence_edge_eV": 0.76, "share_on_the_guest": 0.48}, "lowest_empty_level": {"over_the_film's_valence_edge_eV": 2.22, "share_on_the_guest": 0.51}, "atoms_within_3.6_Å_of_the_guest_xyz": "O -1.06 1.47 0.12; O 0.96 -0.58 1.43; O 0.13 -0.98 -1.57; O 1.57 1.08 -0.55; O -1.71 -0.88 0.65; Te -2.85 0.59 1.13; O -1.08 0.62 2.95; Te -1.33 -2.23 -1.98; Te 1.55 2.25 1.89; O -0.43 -3.36 -0.50; Te 0.02 -0.92 3.32; Te 3.41 0.47 -0.26"}, "cell 2": {"from_its_crystal_eV": 0.86, "charge_correction_in_that_eV": 1.01, "film's_bonds_changed": {"broken": {"Te–O": 8}, "made": {"Te–O": 2}}, "neighbours_Å": "O 1.68, O 1.94, O 1.98, O 2.06, O 2.07, O 2.16", "guest's_Bader_charge_e": 2.51, "cell's_moment_μB": 0, "highest_filled_level": {"over_the_film's_valence_edge_eV": 0.75, "share_on_the_guest": 0.54}, "atoms_within_3.6_Å_of_the_guest_xyz": "O -1.31 -0.86 0.60; O 1.03 0.16 1.64; O -0.30 1.96 0.13; O -0.84 0.52 -1.81; O 1.08 -1.76 -0.14; O 1.89 0.55 -0.89; Te 0.14 -2.53 -1.63; O -3.00 1.00 0.16; Te 2.51 -1.06 1.75; Te -2.42 2.02 -1.33; Te -0.55 2.87 1.82; Te 2.04 2.17 -1.78"}}}, "+6": {"mean_from_its_crystal_eV": {"r²SCAN": 0.89, "r²SCAN+rVV10": 0.79, "PBEsol": 0.71}, "mean_from_the_free_atom_eV": {"r²SCAN": -6.61, "r²SCAN+rVV10": -7.17, "PBEsol": -8.08, "HSE06": -6.45, "DD-PBE0": -6.45}, "r²SCAN_lowest_sites": {"cell 1": {"from_its_crystal_eV": 0.64, "charge_correction_in_that_eV": 1.44, "film's_bonds_changed": {"broken": {"Te–O": 29}, "made": {"Te–O": 28}}, "neighbours_Å": "O 1.73, O 1.80, O 1.85, O 1.89, O 2.02", "guest's_Bader_charge_e": 2.76, "cell's_moment_μB": 1.0, "guest's_Hirshfeld_moment_μB": 0.66, "highest_filled_level": {"over_the_film's_valence_edge_eV": 0.28, "share_on_the_guest": 0.46}, "lowest_empty_level": {"over_the_film's_valence_edge_eV": 1.31, "share_on_the_guest": 0.45}, "atoms_within_3.6_Å_of_the_guest_xyz": "O 0.86 -0.78 1.29; O -1.01 1.49 0.12; O 0.04 -0.94 -1.60; O 1.48 1.03 -0.57; O -1.77 -0.85 0.49; Te -2.94 0.57 1.07; O -1.15 0.54 2.96; Te 1.47 2.24 1.91; Te -1.40 -2.23 -1.98; O -0.48 -3.34 -0.51; Te 3.45 0.48 -0.25"}, "cell 2": {"from_its_crystal_eV": 1.14, "charge_correction_in_that_eV": 1.51, "film's_bonds_changed": {"broken": {"Te–O": 9}, "made": {"Te–O": 6}}, "guest's_Bader_charge_e": 2.82, "cell's_moment_μB": 1.0, "guest's_Hirshfeld_moment_μB": 0.66, "highest_filled_level": {"over_the_film's_valence_edge_eV": -0.11, "share_on_the_guest": 0.42}, "lowest_empty_level": {"over_the_film's_valence_edge_eV": 1.12, "share_on_the_guest": 0.48}, "atoms_within_3.6_Å_of_the_guest_xyz": "O -0.02 -1.56 0.62; O 1.28 1.00 0.87; O 1.29 -0.03 -1.40; O -1.23 1.10 1.00; O -1.44 0.07 -1.29; Te -3.11 1.07 0.56; Te 3.11 0.75 -1.00; O -0.49 -0.99 3.22; O -3.05 -0.83 1.32; Te 1.07 2.04 2.69; O 0.07 -2.80 -2.19; Te -2.38 -1.28 -2.36"}}}}, "charges_with_no_value": {"+2": "In r²SCAN much of the spin lies in the film, away from the guest, in most or all of the cells."}, "doubts": ["Some of these results are doubtful; see the notes after them."], "notes_on_the_results": {"doubts": ["At charge 0 in cell 1, in r²SCAN, r²SCAN+rVV10 and PBEsol, a hole lies in the film, or in a new bond between its anions.", "At charge 0 in cell 1, in HSE06 and DD-PBE0, much of the spin lies in the film, away from the guest.", "At charge +1, the cells' sites rank quite differently in PBEsol than in r²SCAN, so the mean there is probably too high, and its levels unsure.", "At charge +3, the cells' sites rank quite differently in PBEsol than in r²SCAN, so the mean there is probably too high, and its levels unsure."]}, "run_times": ["the guest's starting places, by geometry alone, 2 runs: 7 to 9 s each on 4 vCPUs (AMD EPYC 9755).", "relaxations with a learned potential, and not DFT, 28 runs (103 atoms): 3 to 22 s each on one shared H100.", "relaxations at each charge, in r²SCAN at the searches' cutoff, in our DFT code, 2 runs (103 atoms): 421 to 453 s each on one H100.", "relaxations at each charge, in r²SCAN at the searches' cutoff, in our DFT code, 16 runs (103 atoms): 1,132 to 6,180 s each on 4 vCPUs (AMD EPYC 9755, AMD EPYC 9845).", "relaxations of the film with the guest taken out, in r²SCAN at the searches' cutoff, in our DFT code, 10 runs (102 atoms): 378 to 3,184 s each on 4 vCPUs (AMD EPYC 9755).", "single points in r²SCAN, with the search for lower states, in our DFT code, 12 runs (102 atoms): 86 to 459 s each on 8 vCPUs (AMD EPYC 9755).", "single points in r²SCAN, then r²SCAN+rVV10, then PBEsol, with the search for lower states, in our DFT code, 16 runs (102 to 103 atoms): 82 to 722 s each on 8 vCPUs (AMD EPYC, AMD EPYC 9755).", "single points in HSE06, then DD-PBE0, with the search for lower states, in our DFT code, 2 runs (102 atoms): 13 to 18 s each on one H200.", "single points in HSE06, then DD-PBE0, with the search for lower states, in our DFT code, 14 runs (103 atoms): 25 to 63 s each on one H100.", "the free atom in r²SCAN, in our DFT code (1 atoms): 25 s on 8 vCPUs (AMD EPYC).", "the free atom in r²SCAN+rVV10, in our DFT code (1 atoms): 38 s on 8 vCPUs (AMD EPYC).", "the free atom in PBEsol, in our DFT code (1 atoms): 18 s on 8 vCPUs (AMD EPYC).", "the free atom in HSE06, in our DFT code (1 atoms): 29 s on 8 vCPUs (AMD EPYC).", "the free atom in DD-PBE0, in our DFT code (1 atoms): 40 s on 8 vCPUs (AMD EPYC 9755).", "the guest's own crystal, relaxed in r²SCAN, in our DFT code (2 atoms): 18 s on 8 vCPUs (AMD EPYC).", "the guest's own crystal, relaxed in r²SCAN+rVV10, in our DFT code (2 atoms): 19 s on 8 vCPUs (AMD EPYC).", "the guest's own crystal, relaxed in PBEsol, in our DFT code (2 atoms): 13 s on 8 vCPUs (AMD EPYC)."]}